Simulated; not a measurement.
{"formula": "CaCuN", "space_group": "P4_2/mmc", "property": "band gap under pressure", "method": {"name": "r²SCAN, from cells of slightly less and more volume with the shape and atoms relaxed, at 0 K", "program": "dft", "known_error": "In our tests of r²SCAN on nine mostly stiff crystals without moments, the gap's dE/d ln V was on average 1.0 eV from the measured one and its dE/dP 7 meV per GPa, though a soft crystal's error per GPa can be many times that."}, "caution": "Some of these results are doubtful; see the notes after them.", "structure": {"cell": {"a": 3.667, "c": 6.755}, "sites": [["Ca", "2e", 0, 0, 0.25], ["Cu", "2b", 0.5, 0.5, 0], ["N", "2c", 0, 0.5, 0]], "relaxed_in": "r²SCAN", "starting_structure": "a calculated one from the Alexandria database"}, "values": {"gap_slope_with_pressure_meV_per_GPa": -8.0, "gap_slope_with_log_volume_eV": 0.79, "least_direct_gap_slope_with_log_volume_eV": 1.99, "hydrostatic_bulk_modulus_GPa": 98.7}, "ground_state": {"method": "r²SCAN", "program": "dft", "energy_above_hull_meV_per_atom": 0, "band_gap_eV": 0.48, "magnetic_order": "none"}, "notes_on_the_results": {"notes": ["With 2% less and more volume (steps of 0.02 in ln V), and the shape and atoms relaxed, the pressure changes by +2.05 and −1.90 GPa, which is a bulk modulus of 98.7 GPa. Each 1% of volume changes a by 0.23% and c by 0.53%.", "The r²SCAN gap changes by −17 meV when squeezed and by +15 meV when stretched, so dE/d ln V is 0.79 eV and dE/dP is −8.0 meV per GPa.", "The least direct gap changes by −42 meV when squeezed and by +38 meV when stretched, so its dE/d ln V is 1.99 eV and its dE/dP is −20.2 meV per GPa.", "A slope of under 1 eV in the volume is within the method's error, so even its sign is unsure.", "The remaining notes are on the crystal's structure and ground state.", "In r²SCAN, a gap as narrow as this crystal's is often half the real one, or less."]}, "run_times": {"this_property": ["r²SCAN relaxation in a fixed cell, 5 runs (6 atoms, 392 k-points, 1 step): 6 to 10 s each on 4 vCPUs (AMD EPYC), summing to 39 s.", "r²SCAN single point with band energies, 3 runs (6 atoms): from 8 s (294 k-points, bands at 44 k-points) to 15 s (216 k-points, bands at 45 k-points) on 4 vCPUs (AMD EPYC), summing to 31 s.", "Together these used 4.7 vCPU-minutes."]}}